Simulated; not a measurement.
{"formula": "SrPdTeO6", "space_group": "P312", "property": "Raman spectrum", "method": {"name": "harmonic modes at Γ, from force constants, Born charges and Raman tensors by perturbation theory in r²SCAN, with Placzek's formula for a powder's areas at 532 nm and 300 K, off resonance", "program": "The DFT code, with our own scripts for the modes, their symmetries and their areas", "known_error": "In our tests on 40 insulators, half of 110 measured Raman lines were met within 1.4%, and nine in ten within 7%; the line of largest area was the one that is measured strongest in 8 of 10 crystals (whose spectra we took from memory), and no efficiency was set against a measured one."}, "notes": ["Strongest means of largest area. Widths aren't calculated, and a narrow line may stand taller.", "Only a few kinds of bond are examined in naming a mode's motion, so it may also stretch others.", "The values leave out spin–orbit coupling.", "The remaining notes are on the crystal's structure and ground state.", "In our tests on compounds of Rh, Ir, Pd, Pt or Au with oxygen or a halogen, the gap in r²SCAN was typically 30 to 50% narrower than HSE06's, which may itself be too wide."], "caution": "Some of these results are doubtful; see the notes after them.", "values": {"lines_allowed_by_symmetry": 11, "strongest_line_cm-1": 587, "strongest_line_percent_of_area": 42, "strongest_line_efficiency_1e-9_per_cm_per_sr": 1000, "total_efficiency_1e-9_per_cm_per_sr": 2400, "lines": [{"frequency_cm-1": 127, "symmetry": "E", "area_percent_of_strongest": "<1", "kinetic_energy_and_motion": "Sr 78%"}, {"frequency_cm-1": 225, "symmetry": "E", "area_percent_of_strongest": 7, "kinetic_energy_and_motion": "O 97%"}, {"frequency_cm-1": 316, "symmetry": "E", "area_percent_of_strongest": 3, "kinetic_energy_and_motion": "O 53%, Te 39%"}, {"frequency_cm-1": 324, "symmetry": "A1", "area_percent_of_strongest": 2, "kinetic_energy_and_motion": "O 100%"}, {"frequency_cm-1": 329, "symmetry": "E", "area_percent_of_strongest": 15, "kinetic_energy_and_motion": "O 49%, Pd 39%"}, {"frequency_cm-1": 501, "symmetry": "E", "area_percent_of_strongest": "<1", "kinetic_energy_and_motion": "O 83%, Pd 16%; stretches Pd–O"}, {"frequency_cm-1": 557, "symmetry": "E", "area_percent_of_strongest": 73, "kinetic_energy_and_motion": "O 99%; stretches Pd–O"}, {"frequency_cm-1": 585, "symmetry": "E", "area_percent_of_strongest": 1, "kinetic_energy_and_motion": "O 96%; stretches Te–O"}, {"frequency_cm-1": 587, "symmetry": "A1", "area_percent_of_strongest": 100, "kinetic_energy_and_motion": "O 100%; stretches Pd–O"}, {"frequency_cm-1": 672, "symmetry": "E", "area_percent_of_strongest": 3, "kinetic_energy_and_motion": "O 94%; stretches Te–O"}, {"frequency_cm-1": 677, "symmetry": "A1", "area_percent_of_strongest": 32, "kinetic_energy_and_motion": "O 100%; stretches Te–O"}], "optical_modes_by_where_symmetry_allows_them": {"Raman": "3A1", "infrared": "5A2", "Raman and infrared": "8E"}, "mean_electronic_permittivity": 4.46}, "structure": {"cell": {"a": 5.193, "c": 5.425}, "sites": [["Sr", "1a", 0, 0, 0], ["Pd", "1d", "1/3", "2/3", 0.5], ["Te", "1f", "2/3", "1/3", 0.5], ["O", "6l", 0.3756, 0.0094, 0.7004]], "relaxed_in": "r²SCAN", "starting_structure": "a calculated one, made by putting other elements into a structure from the Materials Project or the Crystallography Open Database and relaxing it with the learned potential PET-OMat"}, "ground_state": {"method": "r²SCAN", "program": "dft", "energy_above_hull_meV_per_atom": 0, "magnetic_order": "none"}, "notes_on_the_results": {"notes": ["The line at 557 cm⁻¹ is 73% as strong as the strongest, so the calculation's error could make them change places.", "In the vibration at 587 cm⁻¹, with the largest move of an atom taken as 0.1 Å, the first-order changes of length include +0.05 Å for Te–O (1.94 Å long), −0.10 Å for Pd–O (2.00 Å long) and +0.03 Å for Sr–O (2.52 Å long).", "With a least direct gap of only 2.13 eV in r²SCAN, the Raman strengths are rough, and in our test a gap of 1.2 eV gave ZnO the wrong strongest line. They grow fast as a gap narrows, so any error in the gap shows in them, and a laser of 2.33 eV that is near the real gap, or above it, gives other strengths, by resonance.", "Polar modes are given at their transverse frequencies, with only the Raman area that is scattered within about 15 cm⁻¹ of those. Their longitudinal and oblique waves scatter at other frequencies, up to 690 cm⁻¹, and are left out of the lines, the total and the shares.", "A separate calculation of its harmonic spectrum, by frozen waves, found no imaginary mode at its own wavevectors."]}, "run_times": {"this_property": ["r²SCAN DFPT Γ-point phonons, permittivity and Born charges with their ground state (9 atoms, 150 k-points, further k-points of its own for the field's response): 21 s on 16 vCPUs (AMD EPYC).", "r²SCAN DFPT Raman tensors and χ⁽²⁾ with their ground state (9 atoms, 5×5×5 k-mesh, further k-points of its own for the field's response): 41 s on 16 vCPUs (AMD EPYC).", "Together these used 17 vCPU-minutes."]}}